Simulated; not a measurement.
{"series": "Exchange of Cl in AlCl3 with a co-reactant, in the gas", "what_changes": "the co-reactant", "about": "These values are gathered from the members' own records, and the series may have further members that aren't given here. A pair of members is compared in the methods that have both. The methods disagree on it if two put it in opposite orders, each by more than any stated margin, and it's otherwise too close to tell if one is within that margin. Signs are counted likewise. A percentage is null where the mean size is within the margin. Agreement between methods doesn't show that they're right.", "quantities": [{"quantity": "the reaction's enthalpy at 298 K, in kJ/mol", "methods_and_checks": ["Single points, in Gaussian bases, on PBE0-D3(BJ) structures, with shared vibrational and spin–orbit terms. CCSD(T) is in a triple-zeta basis, with MP2's correction to quadruple zeta. A member may never have been made. The check that follows covers only the members that are marked as within it. On 30 measured exchange enthalpies (nearly all the mean, per ligand, of replacing all of a centre's halides, methyls or hydrides with HF or water), ωB97M-V is off by a mean of 5 kJ/mol (11%), and passes the marks that were set beforehand."], "members": [{"member": "HF, which leaves F on the centre and gives H–Cl", "note": "It's within the check.", "ωB97M-V": -23.2, "PBE0-D3(BJ)": -16.9, "r²SCAN-D4": -24.6, "ωB97M(2)": -23.6, "CCSD(T)": -25.7}, {"member": "NH3, which leaves NH2 on the centre and gives H–Cl", "ωB97M-V": 49.7, "PBE0-D3(BJ)": 52.4, "r²SCAN-D4": 51.7, "ωB97M(2)": 49.2, "CCSD(T)": 49.7}, {"member": "H2O, which leaves OH on the centre and gives H–Cl", "ωB97M-V": 15.1, "PBE0-D3(BJ)": 20.0, "r²SCAN-D4": 14.9, "ωB97M(2)": 14.5, "CCSD(T)": 14.1}, {"member": "H2S, which leaves SH on the centre and gives H–Cl", "ωB97M-V": 41.6, "PBE0-D3(BJ)": 36.7, "r²SCAN-D4": 40.4, "ωB97M(2)": 40.4, "CCSD(T)": 41.3}], "agreement": {"margin": 4.0, "all methods": {"on_each_member's_sign": {"agree": 4, "disagree": 0}, "on_each_pair's_order": {"agree": 6, "disagree": 0}}, "PBE0-D3(BJ) against ωB97M-V": {"on_each_member's_sign": {"agree": 4, "disagree": 0}, "on_each_pair's_order": {"agree": 6, "disagree": 0}, "mean_difference": 2.25, "mean_absolute_difference_as_percent_of_the_mean_size": 14.5, "mean_absolute_difference_in_changes_between_members_as_percent_of_their_mean_size": 14.6}, "r²SCAN-D4 against ωB97M-V": {"on_each_member's_sign": {"agree": 4, "disagree": 0}, "on_each_pair's_order": {"agree": 6, "disagree": 0}, "mean_difference": -0.2, "mean_absolute_difference_as_percent_of_the_mean_size": 3.7, "mean_absolute_difference_in_changes_between_members_as_percent_of_their_mean_size": 4.6}, "ωB97M(2) against ωB97M-V": {"on_each_member's_sign": {"agree": 4, "disagree": 0}, "on_each_pair's_order": {"agree": 6, "disagree": 0}, "mean_difference": -0.675, "mean_absolute_difference_as_percent_of_the_mean_size": 2.1, "mean_absolute_difference_in_changes_between_members_as_percent_of_their_mean_size": 1.0}, "CCSD(T) against ωB97M-V": {"on_each_member's_sign": {"agree": 4, "disagree": 0}, "on_each_pair's_order": {"agree": 6, "disagree": 0}, "mean_difference": -0.95, "mean_absolute_difference_as_percent_of_the_mean_size": 2.9, "mean_absolute_difference_in_changes_between_members_as_percent_of_their_mean_size": 3.3}}}, {"quantity": "the saddle point's enthalpy over the separate reactants at 298 K, in kJ/mol", "methods_and_checks": ["Single points, in Gaussian bases, on PBE0-D3(BJ) structures, with shared vibrational and spin–orbit terms. CCSD(T) is in a triple-zeta basis, with MP2's correction to quadruple zeta. A member may never have been made. The check that follows covers only the members that are marked as within it. A check on 9 measured activation energies (of β-hydride elimination from alkyls of B, Al and Ga, and of the decay of SiH4, Si2H6 and GeH4) missed its marks, as only 5 gave a saddle in PBE0. With ωB97M-V added for such saddles, 9 of the same cases give one, and ωB97M-V is off by a mean of 10 kJ/mol (6.3%), and most on Si2H6, whose saddle lies under its products. Its changes between like molecules are 83% off, and too few are clear for a verdict. Any complex of the two reactants isn't calculated here. Where a Lewis acid meets a base such as NH3 or H2O, the barrier from their complex can be higher by 100 kJ/mol or more."], "members": [{"member": "HF, which leaves F on the centre and gives H–Cl", "note": "The saddle lies below the separate reactants, which first bind to each other. In enthalpy the saddle lies below the separate products, so parting those takes more than this barrier.", "ωB97M-V": -40.7, "PBE0-D3(BJ)": -44.9, "r²SCAN-D4": -56.7, "ωB97M(2)": -36.4, "CCSD(T)": -35.8}, {"member": "H2O, which leaves OH on the centre and gives H–Cl", "note": "PBE0-D3(BJ) gave no saddle here that could be followed down to both sides, so for this barrier the structures and vibrations of the saddle and the reactants are ωB97M-V's. The saddle lies below the separate reactants, which first bind to each other. In enthalpy the saddle lies below the separate products, so parting those takes more than this barrier.", "ωB97M-V": -19.0, "PBE0-D3(BJ)": -23.1, "r²SCAN-D4": -30.2, "ωB97M(2)": -16.2, "CCSD(T)": -15.5}, {"member": "H2S, which leaves SH on the centre and gives H–Cl", "note": "PBE0-D3(BJ) gave no saddle here that could be followed down to both sides, so for this barrier the structures and vibrations of the saddle and the reactants are ωB97M-V's. In enthalpy the saddle lies below the separate products, so parting those takes more than this barrier.", "ωB97M-V": 14.4, "PBE0-D3(BJ)": -6.3, "r²SCAN-D4": -5.5, "ωB97M(2)": 17.6, "CCSD(T)": 18.9}], "agreement": {"margin": 4.0, "all methods": {"on_each_member's_sign": {"agree": 2, "disagree": 1}, "on_each_pair's_order": {"agree": 3, "disagree": 0}}, "PBE0-D3(BJ) against ωB97M-V": {"on_each_member's_sign": {"agree": 2, "disagree": 1}, "on_each_pair's_order": {"agree": 3, "disagree": 0}, "mean_difference": -9.67, "mean_absolute_difference_as_percent_of_the_mean_size": 39.1, "mean_absolute_difference_in_changes_between_members_as_percent_of_their_mean_size": 30.1}, "r²SCAN-D4 against ωB97M-V": {"on_each_member's_sign": {"agree": 2, "disagree": 1}, "on_each_pair's_order": {"agree": 3, "disagree": 0}, "mean_difference": -15.7, "mean_absolute_difference_as_percent_of_the_mean_size": 63.6, "mean_absolute_difference_in_changes_between_members_as_percent_of_their_mean_size": 15.8}, "ωB97M(2) against ωB97M-V": {"on_each_member's_sign": {"agree": 3, "disagree": 0}, "on_each_pair's_order": {"agree": 3, "disagree": 0}, "mean_difference": 3.43, "mean_absolute_difference_as_percent_of_the_mean_size": 13.9, "mean_absolute_difference_in_changes_between_members_as_percent_of_their_mean_size": 2.7}, "CCSD(T) against ωB97M-V": {"on_each_member's_sign": {"agree": 3, "disagree": 0}, "on_each_pair's_order": {"agree": 3, "disagree": 0}, "mean_difference": 4.3, "mean_absolute_difference_as_percent_of_the_mean_size": 17.4, "mean_absolute_difference_in_changes_between_members_as_percent_of_their_mean_size": 2.5}}}]}